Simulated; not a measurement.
{"formula": "Sr2La2MgMnO8", "space_group": "C2/m", "property": "altermagnetism and spin splitting", "method": {"name": "r²SCAN+U (U = 1.7 eV on Mn)", "program": "dft", "known_error": "Its classing of a given order agreed with a second analysis for all 137 antiferromagnets in our tests, so it is as sure as the calculated order and structure."}, "notes": ["The remaining notes are on the crystal's structure and ground state.", "In our tests on oxides, the gap in r²SCAN with a U missed measured ones by 0.5 eV on average, and was about as often too wide as too narrow.", "r²SCAN+U can choose the wrong magnetic order, or give one to a crystal that really has none."], "structure": {"cell": {"a": 13.156, "b": 3.84, "c": 15.395, "beta": 107.35}, "sites": [["Sr", "4i", 0.355, 0, 0.2145], ["Sr", "4i", 0.3566, 0, 0.964], ["La", "4i", 0.3624, 0, 0.7122], ["La", "4i", 0.3632, 0, 0.4648], ["Mg", "4i", 0.0058, 0, 0.6286], ["Mn", "4i", 0.0027, 0, 0.8772], ["O", "2a", 0, 0, 0], ["O", "2c", 0, 0, 0.5], ["O", "4i", 0.0008, 0, 0.7579], ["O", "4i", 0.155, 0, 0.1672], ["O", "4i", 0.1564, 0, 0.9162], ["O", "4i", 0.1764, 0, 0.4157], ["O", "4i", 0.1769, 0, 0.6646], ["O", "4i", 0.4972, 0, 0.6273], ["O", "4i", 0.4992, 0, 0.8759]], "relaxed_in": "r²SCAN+U (U = 1.7 eV on Mn)", "starting_structure": "a calculated one from the Alexandria database"}, "values": {"is_altermagnet": false, "largest_spin_moment_within_a_sphere_μB": 2.51}, "ground_state": {"method": "r²SCAN+U", "program": "dft", "energy_above_hull_meV_per_atom": 24, "magnetic_order": "antiferromagnetic"}, "notes_on_the_results": {"notes": ["In the calculated order, spins are opposed in all of the Mn–Mn pairs at 3.80 Å and in all at 3.84 Å. The real crystal's pattern can be another.", "It isn't an altermagnet, since a translation takes one spin's atoms to the other's, which makes the two spins' bands the same at every k-point. None of the orders that were searched is one.", "The remaining notes are on the crystal's structure and ground state.", "The crystal lies 24 meV per atom above another structure of this formula, one from the Materials Project in space group Pmm2."]}}